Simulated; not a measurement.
{"formula": "Cs3CaMg2Br9", "space_group": "P-3m1", "property": "spin–orbit splittings at the band edges", "method": {"name": "r²SCAN with spin–orbit coupling", "program": "dft", "known_error": "In our tests on 11 semiconductors with no atom heavier than tellurium, r²SCAN's split-off energies were typically 5% under the measured ones (in Carrier and Wei, arXiv:cond-mat/0403409), while its gaps are usually too narrow, and its spin splittings have had only one test against measurement (Sakano et al., arXiv:1205.3005)."}, "notes": ["The bands, and so the gap, were made self-consistent with spin–orbit coupling, with no atom moved.", "The crystal has an inversion, which with time reversal keeps every level twofold, so no band's spins are split.", "The remaining notes are on the crystal's structure and ground state.", "The gap of a halide in r²SCAN+rVV10 is typically 25 to 35% too narrow, by our tests."], "structure": {"cell": {"a": 7.694, "c": 9.437}, "sites": [["Cs", "1a", 0, 0, 0], ["Cs", "2d", "1/3", "2/3", 0.3318], ["Ca", "1b", 0, 0, 0.5], ["Mg", "2d", "1/3", "2/3", 0.8401], ["Br", "3e", 0.5, 0, 0], ["Br", "6i", 0.1723, 0.8277, 0.6752]], "relaxed_in": "r²SCAN+rVV10", "starting_structure": "a calculated one from the Alexandria database"}, "values": {"r²SCAN_gap_without_the_coupling_eV": 4.36, "r²SCAN_gap_with_the_coupling_eV": 4.26, "valence_top_at": "A", "conduction_bottom_at": "Γ", "valence_split_off_energy_eV": 0.28, "valence_spin_splitting_meV": 0, "valence_spin_splitting_coefficient_α_eV_Å": 0, "conduction_spin_splitting_meV": 0, "conduction_spin_splitting_coefficient_α_eV_Å": 0}, "ground_state": {"method": "r²SCAN+rVV10", "program": "dft", "energy_above_hull_meV_per_atom": 16, "magnetic_order": "none"}, "notes_on_the_results": {"notes": ["Without the coupling, the valence edge at A has three levels within 1.0 meV. With it, the second pair of levels there lies under 1 meV lower than the first, and the third 280 meV lower. That fits one threefold level which the crystal field has split, with a split-off energy of 280 meV, though the levels' orbitals weren't examined.", "Without the coupling, the conduction edge isn't a threefold level that lies clear of the other bands, so it gets no split-off energy."]}, "run_times": {"this_property": ["r²SCAN single point, 2 runs (15 atoms): 10 s (18 k-points) and 22 s (100 k-points) on 4 vCPUs (Intel Xeon).", "r²SCAN single point with band energies, 2 runs (15 atoms, 18 k-points): 17 s (bands at 6 k-points) and 29 s (bands at 24 k-points) on 4 vCPUs (Intel Xeon).", "r²SCAN+SOC single point with band energies (15 atoms, 18 k-points, with a search for the band edges over many further k-points): 17 s on 16 vCPUs (Intel Xeon).", "Together these used 9.7 vCPU-minutes."]}}